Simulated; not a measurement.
{"molecule": "Sn(SiH3)", "what": "The cross section and rate for the ionisation of (silyl)tin by electrons, with its polarisability, in the gas", "formula": "H3SiSn", "ligands": {"SiH3": "silyl"}, "about": "Each species is calculated as one molecule in vacuum, in its lowest form found. Molecules are chosen to fill series, and some have never been made.", "series": ["The ions of M(SiH3), in the gas", "The ions of SnX, in the gas", "The ions of SnHₙ(SiH3), in the gas", "The ions of SnMeₙ(SiH3), in the gas", "The ions of Sn(SiH3)ₙ, in the gas"], "method": {"structure": "The lowest form found of the neutral, a doublet, from starts that the learned potential OrbMol-v2 proposed. It was relaxed in ωB97X-D3(BJ), in PySCF.", "cross_section": "The binary-encounter-Bethe (BEB) model of Kim and Rudd (Phys. Rev. A 50, 3954), a formula with no fitted constant, on the binding and kinetic energies of Hartree–Fock orbitals from PySCF 2.15.1. Those are in def2-TZVP. The level with the largest share (95%) of the orbital that ωB97X-D3(BJ)'s ion lacks is moved to ωB97M-V's vertical ionisation energy, as is any that lies above that, and the others keep Hartree–Fock's energies, which are often too deep. The rates depend strongly on those levels, so they're rougher than the peak. It's the total over all the ions that a collision gives, but leaves out excitation followed by autoionisation. Orbitals of like energies are listed together. Atoms beyond Ne have that basis uncontracted, and SBKJC core potentials, after Huo and Kim (Chem. Phys. Lett. 319, 576). Ionisation from those cores is left out.", "on_G₀W₀'s_levels": "The same sum, on ωB97X-D3(BJ)'s orbitals in that basis, with their binding energies from PySCF's G₀W₀ (density-fitted, by analytic continuation), and with no level moved. Each estimates a band of the photoelectron spectrum, without spin–orbit coupling, though beyond about 20 eV a real band often breaks up into satellites. Levels that DFT puts deeper than 40 eV only keep DFT's energies, and are marked so. A level's make-up is Löwdin's, in the free atoms' orbitals. Each spin has levels of its own, which only roughly stand for the ion's multiplets.", "dipole_and_polarisability": "ωB97M-V without its VV10 term, in PySCF, with all electrons in x2c-TZVPPall and diffuse functions. The polarisability is the electronic part alone, from the dipole in small static fields."}, "checks_against_measurements": ["On 13 measured peak cross sections of main-group molecules (etchants, CO2 and halides of Si, Ga, Ge and Sn), BEB on Hartree–Fock's levels is off by a mean of 1.54 Å² (20.6%), and it misses the limits that were set beforehand (20% in values, 50% in their differences, and 85% of those with the right sign). Its mean signed error is -9.8%, and its largest is 3.71 Å². Its differences between related molecules are 38% off, and 10 of the 11 that are clearly not zero have the right sign. On those 13, BEB on G₀W₀'s levels is off by 22.7%, and misses the limits too. On 7 more (alcohols, oxides of nitrogen and C2H2), which are too few to judge, the two are off by 12.5% and 20.6%, or 16.1% and 19.5% with a rough value for SiMe4.", "The rates, and the cross sections away from the peak, aren't checked.", "On 240 measured photoelectron bands up to 20 eV, of 50 small closed-shell molecules with no metal (matched in order), G₀W₀ is off by a mean of 0.24 eV (1.6%) and at most 1.0 eV, which passes the limit of 3% that was set beforehand. On 58 measured first bands of closed shells, many with heavy atoms, G₀W₀ is off by a mean of 0.15 eV (1.3%) and at most 0.5 eV, which passes the limit of 3% that was set beforehand. Radicals' aren't checked.", "On 16 measured polarisabilities (of hydrides, halides, three metallocenes and OsO4), ωB97M-V is off by a mean of 0.31 Å³ (3.6%), which passes the limit of 6% that was set beforehand, as do its trends. It had no case like this one, so this counts as unchecked."], "vertical_ionisation_energy_eV": {"ωB97M-V": 7.21, "PBE0-D3(BJ)": 7.25, "r²SCAN-D4": 7.36, "B2GP-PLYP-D3(BJ)": 7.2, "CCSD(T)": 7.25}, "Hartree–Fock_orbitals_[binding_eV,kinetic_eV,electrons]": [[7.3, 8.4, 1, "moved to the ionisation energy"], [8.4, 10.5, 1], [8.6, 10.6, 1], [13.0, 14.2, 4], [14.0, 8.4, 1], [15.4, 8.2, 1], [19.5, 7.9, 2]], "BEB_cross_section_Å²": {"8 eV": 0.226, "10 eV": 1.3, "12 eV": 2.38, "15 eV": 4.03, "20 eV": 6.46, "30 eV": 9.06, "50 eV": 10.0, "70 eV": 9.57, "100 eV": 8.52, "200 eV": 5.98, "500 eV": 3.2, "1000 eV": 1.86}, "its_peak": {"eV": 48, "Å²": 10.0}, "BEB_rate_coefficient_for_Maxwellian_electrons_m³_per_s": {"kT = 2 eV": {"value": 1.3e-15, "with_the_methods'_highest_and_lowest_ionisation_energies": [1.2e-15, 1.3e-15]}, "kT = 3 eV": {"value": 6.6e-15, "with_the_methods'_highest_and_lowest_ionisation_energies": [6.4e-15, 6.6e-15]}, "kT = 5 eV": {"value": 2.8e-14, "with_the_methods'_highest_and_lowest_ionisation_energies": [2.8e-14, 2.8e-14]}, "kT = 10 eV": {"value": 1e-13, "with_the_methods'_highest_and_lowest_ionisation_energies": [1e-13, 1e-13]}}, "on_G₀W₀'s_levels": {"G₀W₀_levels_[binding_eV,kinetic_eV,electrons,make-up]": [[7.2, 8.7, 1, "92% Sn 5p"], [8.5, 10.7, 1, "44% Sn 5p, 28% Si 3p"], [8.8, 10.9, 1, "44% Sn 5p, 30% Si 3p"], [12.3, 14.1, 4, "57% H 1s, 39% Si 3p"], [13.6, 8.3, 1, "68% Sn 5s, 22% Si 3p"], [14.4, 8.4, 1, "67% Sn 5s"], [17.6, 7.7, 2, "49% Si 3s, 35% H 1s"]], "BEB_cross_section_Å²": {"8 eV": 0.225, "10 eV": 1.23, "12 eV": 2.28, "15 eV": 4.17, "20 eV": 6.83, "30 eV": 9.55, "50 eV": 10.5, "70 eV": 10.0, "100 eV": 8.9, "200 eV": 6.23, "500 eV": 3.32, "1000 eV": 1.93}, "its_peak": {"eV": 48, "Å²": 10.5}, "BEB_rate_coefficient_for_Maxwellian_electrons_m³_per_s": {"kT = 2 eV": 1.3e-15, "kT = 3 eV": 6.7e-15, "kT = 5 eV": 2.9e-14, "kT = 10 eV": 1.1e-13}, "agreement": "Its first level, at 7.21 eV, is 1% above ωB97M-V's vertical ionisation energy without its spin–orbit shift. Its peak is 5% above that on Hartree–Fock's levels, and its rate at kT = 3 eV is 1% above theirs."}, "in_ωB97M-V": {"dipole_moment_D": 0.93, "mean_polarisability_Å³": 12.7}, "atoms_in_ωB97X-D3(BJ)_Å": "Sn 0.000 0.000 0.000; Si 2.374 -0.373 0.975; H 2.980 -1.428 0.109; H 2.408 -0.881 2.374; H 3.271 0.813 0.915", "run_times": ["ωB97X-D3(BJ) relaxations of a neutral species, with its vibrations, and its single points in four functionals and with spin–orbit coupling, and its ions at that structure, its Hartree–Fock orbitals and its dipole in small fields, in PySCF (5 atoms): 186 s on 4 vCPUs (Intel Xeon).", "ωB97X-D3(BJ) single points of a neutral and its cation, with the neutral's Hartree–Fock orbitals and G0W0 levels, in PySCF (5 atoms): 42 s on 4 vCPUs (Intel Xeon)."]}